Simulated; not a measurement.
{"formula": "BaSrCa2Au4", "space_group": "R-3m", "property": "electric field gradients and quadrupole couplings", "method": {"name": "r²SCAN", "program": "dft", "known_error": "In our tests on 74 crystals, 83 quadrupole couplings of various elements lay typically 10% from the measured ones, and within 25% four times in five, though small ones can be far off."}, "notes": ["Spin–orbit coupling is left out, which can move the gradients at and beside Au. In our tests it moved some heavy elements' by next to nothing, and Bi's in Bi₂Se₃ by over half."], "caution": "Some of these results are doubtful; see the notes after them.", "values": {"sites": null}, "structure": {"cell": {"a": 5.047, "c": 30.831}, "sites": [["Ba", "3a", 0, 0, 0], ["Sr", "3b", 0, 0, 0.5], ["Ca", "6c", 0, 0, 0.2445], ["Au", "6c", 0, 0, 0.1138], ["Au", "6c", 0, 0, 0.3959]], "relaxed_in": "r²SCAN", "starting_structure": "a calculated one from the Alexandria database"}, "ground_state": {"method": "r²SCAN", "program": "dft", "energy_above_hull_meV_per_atom": 77, "magnetic_order": "none"}, "notes_on_the_results": {"notes": ["The gradients are for atoms at rest. Vzz is the tensor's principal value of largest size, in 10²¹ V/m², and η its asymmetry. C_Q is the size of eQVzz/h, for ¹⁹⁷Au, which has spin 3/2 and Q = +547 mb (Stone, IAEA, INDC(NDS)-0833, 2021). A site's number counts its element's sites in the structure's order. None is given as a value, since a gradient at Au didn't settle.", "The gradient at Au1 didn't settle, since its Vzz of about −0.26 changes by 0.07 on a coarser mesh of k-points.", "At Au2, Vzz = +2.73 along c (towards a neighbouring Sr) and η = 0, so ¹⁹⁷Au has C_Q = 36.1 MHz and its NQR line at 18.0 MHz.", "By Löwdin's projections, Au2's d orbitals hold 9.71 electrons, and dxy + dx²−y² − (dxz + dyz)/2 − dz² is −0.01, with z along the axis of Vzz. These counts move charge from anions to cations, so they compare only between sites with like neighbours, and to about 0.03 electron. A positive imbalance makes Vzz more positive, but uneven p orbitals, which aren't counted, often outweigh it.", "Vzz at other sites: Ba −5.15, Sr −3.04, Ca +3.89.", "At another element's site that isn't called unsure, a coarser mesh of k-points may change the gradient by up to a quarter, or by 0.04 × 10²¹ V/m² where it is small."]}, "run_times": {"this_property": ["r²SCAN single point with electric field gradients, 2 runs (8 atoms, 800 eV cutoff): 14 s (1,024 k-points) and 46 s (2,048 k-points) on 16 vCPUs (AMD EPYC).", "r²SCAN single point (8 atoms, 400 k-points): 20 s on 4 vCPUs (AMD EPYC).", "Together these used 17 vCPU-minutes."]}}